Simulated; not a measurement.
{"formula": "MnNb2Te6", "space_group": "C2/m", "property": "magnetic ground state among collinear orders", "method": {"name": "r²SCAN+rVV10", "program": "dft", "known_error": "On metals of V to Ni other than oxides and halides in our tests, it told rightly whether a magnet has a net moment or is an antiferromagnet in 82 of 96, made strong magnets' net moments 14% too large on average, and gave moments to 13 of 22 that have no magnetic order. Its competing phases and elements may have used one too. Put on one zero, their energies agreed within 0.13 meV per atom in nine of ten, but about one magnetic run in fifty ended in another state."}, "notes": ["The moments are spins alone, and a site's is that within a sphere whose radius is about 0.4 of its atom's shortest bond.", "A label such as Te1 counts that element's sites, in the structure's order.", "The values with spin–orbit coupling rest on a further run, with no atom moved and the spins started along c. All the others leave it out.", "r²SCAN+rVV10 can give a metal moments that are too large, or that the real one lacks, and can choose the wrong order."], "caution": "Some of these results are doubtful; see the notes after them.", "values": {"magnetic_order": "antiferromagnetic", "kind_of_order_is_decided_in_this_method": true, "net_moment_μB_per_formula_unit": 0.0, "site_moments_μB": {"Mn": [3.5, -3.5], "Nb": [0.13, -0.13, 0.0], "Te1": [0.07, -0.07], "Te3": [0.13, -0.13, 0.0]}, "with_spin_orbit": {"sizes_of_spin_moments_μB": {"Mn": 3.5}}, "without_it_on_the_same_k_points": {"sizes_of_spin_moments_μB": {"Mn": 3.5}}, "list_of_orders": [{"order": "parallel spins", "energy_meV_per_magnetic_atom": 0}, {"order": "the ground state's order (spins opposed in half of the Mn–Mn pairs at 3.68 Å, 1/4 at 7.52 Å and all at 9.33 Å)", "energy_meV_per_magnetic_atom": 1.6}, {"order": "spins opposed in none of the Mn–Mn pairs at 3.68 Å, none at 7.52 Å and all at 9.33 Å", "energy_meV_per_magnetic_atom": 2.1}, {"order": "spins opposed in none of the Mn–Mn pairs at 3.68 Å, all at 7.52 Å and all at 9.33 Å", "energy_meV_per_magnetic_atom": 3.6}, {"order": "spins opposed in all of the Mn–Mn pairs at 3.68 Å, half at 7.52 Å and half at 9.33 Å", "energy_meV_per_magnetic_atom": 15.5}]}, "structure": {"cell": {"a": 14.665, "b": 3.65, "c": 9.338, "beta": 106.23}, "sites": [["Mn", "2a", 0, 0, 0], ["Nb", "4i", 0.3109, 0, 0.6304], ["Te", "4i", 0.0351, 0, 0.3008], ["Te", "4i", 0.3257, 0, 0.3413], ["Te", "4i", 0.3601, 0, 0.9538]], "relaxed_in": "r²SCAN+rVV10", "starting_structure": "a calculated one from the Alexandria database"}, "ground_state": {"method": "r²SCAN+rVV10", "program": "dft", "energy_above_hull_meV_per_atom": 28}, "notes_on_the_results": {"notes": ["By their coarse meshes of k-points, the list's energies can be several meV off.", "Spins are opposed in half of the Mn–Mn pairs at 3.65 Å.", "This is the lowest state found from nine collinear starts. The list's distances and energies, per Mn, are from rougher runs with fewer k-points, on the structure relaxed from parallel spins. With the two compared states relaxed and with the full k-points, this state lies 5.3 meV per Mn below parallel spins. The list leaves out further states, from +4.0 up.", "By our own fit to the orders' energies, the couplings compete. So a non-collinear order, which this search leaves out, may be lower on the undistorted crystal, although this order's distortion can make up for that.", "In its magnetic order, a distortion shifts atoms by up to 0.03 Å, which is averaged out in the structure that is given."]}}